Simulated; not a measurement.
{"formula": "CaTi4O8", "space_group": "C2/m", "property": "electric field gradients and quadrupole couplings", "method": {"name": "r²SCAN+U (U = 1.4 eV on Ti)", "program": "dft", "known_error": "In our tests on 74 crystals, none a known magnet or with a U, 83 quadrupole couplings lay typically 10% from the measured ones, but small ones can be far off, and in four salts with nearly degenerate d orbitals Fe's Mössbauer splittings were mostly 1.6 to 3 times too large."}, "notes": ["The gradients are for atoms at rest. Vzz is the tensor's principal value of largest size. A coupling is the size of eQVzz/h, for the isotope's tabulated quadrupole moment Q (Stone, IAEA, INDC(NDS)-0833, 2021). A site's number counts its element's sites in the structure's order.", "The gradients are those of the magnetic state, whose order, uneven filling of the orbitals or slight distortion can give a site a gradient or an asymmetry that the structure's symmetry forbids. Where it makes a site's atoms differ, the largest is given. An NQR line leaves out the hyperfine field of that order, which would split it.", "The remaining notes are on the crystal's structure and ground state.", "r²SCAN+U can choose the wrong magnetic order, or give one to a crystal that really has none.", "A U can give moments to a compound with one d electron that really has none, as it does the metal SrVO₃, and VO₂, whose ions really pair.", "With a U, an order of the d orbitals can distort a crystal far more than it really does."], "caution": "The crystal's structure or ground state is in some doubt; see the notes after the results.", "structure": {"cell": {"a": 10.417, "b": 5.969, "c": 6.511, "beta": 121.31}, "sites": [["Ca", "2a", 0, 0, 0], ["Ti", "2c", 0, 0, 0.5], ["Ti", "2d", 0, 0.5, 0.5], ["Ti", "4f", 0.25, 0.25, 0.5], ["O", "4i", 0.2237, 0, 0.673], ["O", "4i", 0.2629, 0, 0.3102], ["O", "8j", 0.0298, 0.2493, 0.3112]], "relaxed_in": "r²SCAN+U (U = 1.4 eV on Ti)", "starting_structure": "a calculated one from the Materials Project"}, "values": {"sites": {"Ca": {"Vzz_1e21_V_per_m2": -3.31, "asymmetry": 0.37, "isotope": "43Ca", "quadrupole_coupling_size_MHz": 3.27, "highest_NQR_line_MHz": 0.69}, "Ti1": {"Vzz_1e21_V_per_m2": 3.24, "asymmetry": 0.17, "Vzz_axis": "towards a neighbouring O", "isotope": "49Ti", "quadrupole_coupling_size_MHz": 19.4, "highest_NQR_line_MHz": 4.14}, "Ti2": {"Vzz_1e21_V_per_m2": 6.72, "asymmetry": 0.65, "Vzz_axis": "along c", "isotope": "49Ti", "quadrupole_coupling_size_MHz": 40.1, "highest_NQR_line_MHz": 8.21}, "Ti3": {"Vzz_1e21_V_per_m2": 3.06, "asymmetry": 0.52, "Vzz_axis": "at 78° to its shortest bond (to O)", "isotope": "49Ti", "quadrupole_coupling_size_MHz": 18.3, "highest_NQR_line_MHz": 3.81}, "O1": {"Vzz_1e21_V_per_m2": -1.1, "asymmetry": 0.58, "isotope": "17O", "quadrupole_coupling_size_MHz": 0.682, "highest_NQR_line_MHz": 0.193}, "O2": {"Vzz_1e21_V_per_m2": 1.0, "asymmetry": 0.63, "isotope": "17O", "quadrupole_coupling_size_MHz": 0.618, "highest_NQR_line_MHz": 0.174}, "O3": {"Vzz_1e21_V_per_m2": -1.18, "asymmetry": 0.56, "isotope": "17O", "quadrupole_coupling_size_MHz": 0.731, "highest_NQR_line_MHz": 0.208}}}, "ground_state": {"method": "r²SCAN+U", "program": "dft", "energy_above_hull_meV_per_atom": 94, "magnetic_order": "ferromagnetic", "kind_of_order_is_decided_in_this_method": false}, "notes_on_the_results": {"notes": ["The remaining notes are on the crystal's structure and ground state.", "The crystal's relaxation began in space group R-3m with 13 atoms in the primitive cell, and didn't keep that symmetry.", "The magnetic order is undecided, since the lowest states are too close to rank with confidence.", "The electrons with a U may settle in several states, and this is the lowest that a search found in this cell."]}, "run_times": {"this_property": ["r²SCAN+U single point with electric field gradients (13 atoms, 240 k-points, spin-polarised): 27 s on 16 vCPUs (Intel Xeon)."]}}